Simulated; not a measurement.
{"material": "amorphous B₁O₁.₂₉N₀.₁₄ on 4H-SiC", "family": "amorphous insulators on GaN and silicon carbide", "design": {"channel": "4H-SiC", "host": "B", "guest": null, "share": 0.3, "nitrogen": 0.1}, "what": "one periodic stack of amorphous B₁O₁.₂₉N₀.₁₄ and 4H-SiC(0001), with two interfaces", "formula": "B52C120H24N8O78Si120", "method": "Quenched from the melt with the learned potential PET-MAD, and partly relaxed in r²SCAN with the channel's inner planes held. The barriers use this stack's line-up, HSE06 edges for the channel, and dielectric-dependent PBE0 edges for the vibrating glass. The channel is two mirrored halves, whose backs are capped with hydrogen and face each other across a gap.", "check_against_measurements": {"summary": "Barriers for holes were compared with 18 photoemission values from three groups, mostly of simple oxides on GaN. A change of insulator within one group's values was 0.63 eV off, against 1.03 eV for predicting no change, but among the metal oxides alone it was hardly better than predicting no change. Barriers for electrons failed the same check (1.6 eV off, no better than no change), and oxynitrides, the interface's own dipole and the other properties are unchecked.", "properties": {"barrier for holes": {"bar": "missed, with an error in a change of 0.63 eV, where 0.5 was allowed and predicting no change gives 1.03", "least_change_taken_as_resolved": "0.65 eV"}}, "failed": {"barrier for electrons": "an error in a change of 1.63 eV, against a bar of 0.50 and 1.60 for predicting no change"}}, "known_limit": "Against 12 measured cases on GaN and SiC, ten of this method's conduction edges were within about 0.8 eV, as often high as low. MgO's was about 3 eV too low, and that of an oxide of Al and Ti 1.5 eV too high. So a change in the barrier for electrons between insulators was no better than predicting none.", "caveats": ["By our own rule, a cell is partly crystallised if its cations' strongest Bragg peak is over half a perfect crystal's. Glassy ones have 0.15 to 0.4 of it, and some lie between.", "The hybrid's gaps of these glasses can miss those of real films by about 2 eV either way. Silica's is 9.9 eV against a measured 8.9 (Afanas'ev and Stesmans, 2000), and MgO's barriers on GaN are 2.3 eV for holes and 0.1 for electrons, against a measured 1.2 and 2.8 (Supardan and colleagues, 2019)."], "quench_ps": 13.8, "partly_crystallised": false, "strongest_bragg_peak_of_the_cations": 0.114, "barriers_ev": {"electrons": 3.398, "holes": 2.787}, "r2scan_gap_at_one_k_point_ev": 1.352, "largest_force_left_ev_angstrom": 0.091, "structure_from_learned_potential": {"lattice_angstrom": [[9.228, 5.328, 0.0], [-9.228, 5.328, 0.0], [0.0, 0.0, 48.204]], "sites_fractional": [["Si", 0.0003, 0.5044, 0.5649], ["Si", 0.1573, 0.8246, 0.5678], ["Si", 0.9996, 0.002, 0.5689], ["Si", 0.1662, 0.3357, 0.5673], ["Si", 0.3352, 0.6711, 0.5676], ["Si", 0.3342, 0.1602, 0.5683], ["Si", 0.5015, 0.5014, 0.5677], ["Si", 0.6669, 0.8376, 0.5675], ["Si", 0.4875, 0.99, 0.5687], ["Si", 0.6635, 0.332, 0.5683], ["Si", 0.8235, 0.6625, 0.5673], ["Si", 0.8345, 0.1732, 0.569], ["C", 0.1678, 0.6675, 0.5537], ["C", 0.3248, 0.993, 0.5545], ["C", 0.1681, 0.1674, 0.5564], ["C", 0.3338, 0.5015, 0.556], ["C", 0.5011, 0.8346, 0.5546], ["C", 0.4976, 0.3318, 0.5556], ["C", 0.6635, 0.6691, 0.5542], ["C", 0.835, 0.0059, 0.5562], ["C", 0.6616, 0.1629, 0.5571], ["C", 0.8289, 0.4985, 0.5546], ["C", 0.9937, 0.8317, 0.5561], ["C", 0.9993, 0.3352, 0.5548], ["Si", 0.1675, 0.6675, 0.5153], ["Si", 0.3316, 0.9983, 0.5159], ["Si", 0.1671, 0.1665, 0.5165], ["Si", 0.3336, 0.5005, 0.5163], ["Si", 0.5002, 0.8338, 0.5159], ["Si", 0.4996, 0.333, 0.5163], ["Si", 0.666, 0.6673, 0.5156], ["Si", 0.8337, 0.0014, 0.5165], ["Si", 0.6656, 0.1656, 0.5168], ["Si", 0.8319, 0.4996, 0.5157], ["Si", 0.9989, 0.8333, 0.5164], ["Si", 0.9997, 0.3332, 0.5157], ["C", 0.1667, 0.5, 0.5033], ["C", 0.3333, 0.8333, 0.5033], ["C", 0.1667, 1.0, 0.5033], ["C", 0.3333, 0.3333, 0.5033], ["C", 0.5, 0.6667, 0.5033], ["C", 0.5, 0.1667, 0.5033], ["C", 0.6667, 0.5, 0.5033], ["C", 0.8333, 0.8333, 0.5033], ["C", 0.6667, 1.0, 0.5033], ["C", 0.8333, 0.3333, 0.5033], ["C", 0.0, 0.6667, 0.5033], ["C", 0.0, 0.1667, 0.5033], ["Si", 0.1667, 0.5, 0.464], ["Si", 0.3333, 0.8333, 0.464], ["Si", 0.1667, 1.0, 0.464], ["Si", 0.3333, 0.3333, 0.464], ["Si", 0.5, 0.6667, 0.464], ["Si", 0.5, 0.1667, 0.464], ["Si", 0.6667, 0.5, 0.464], ["Si", 0.8333, 0.8333, 0.464], ["Si", 0.6667, 1.0, 0.464], ["Si", 0.8333, 0.3333, 0.464], ["Si", 0.0, 0.6667, 0.464], ["Si", 0.0, 0.1667, 0.464], ["C", 0.1667, 0.6667, 0.451], ["C", 0.3333, 0.0, 0.451], ["C", 0.1667, 0.1667, 0.451], ["C", 0.3333, 0.5, 0.451], ["C", 0.5, 0.8333, 0.451], ["C", 0.5, 0.3333, 0.451], ["C", 0.6667, 0.6667, 0.451], ["C", 0.8333, 0.0, 0.451], ["C", 0.6667, 0.1667, 0.451], ["C", 0.8333, 0.5, 0.451], ["C", 0.0, 0.8333, 0.451], ["C", 0.0, 0.3333, 0.451], ["Si", 0.1667, 0.6667, 0.4118], ["Si", 0.3333, 0.0, 0.4118], ["Si", 0.1667, 0.1667, 0.4118], ["Si", 0.3333, 0.5, 0.4118], ["Si", 0.5, 0.8333, 0.4118], ["Si", 0.5, 0.3333, 0.4118], ["Si", 0.6667, 0.6667, 0.4118], ["Si", 0.8333, 0.0, 0.4118], ["Si", 0.6667, 0.1667, 0.4118], ["Si", 0.8333, 0.5, 0.4118], ["Si", 0.0, 0.8333, 0.4118], ["Si", 0.0, 0.3333, 0.4118], ["C", 1.0, 0.5, 0.3989], ["C", 0.1667, 0.8333, 0.3989], ["C", 0.0, 0.0, 0.3989], ["C", 0.1667, 0.3333, 0.3989], ["C", 0.3333, 0.6667, 0.3989], ["C", 0.3333, 0.1667, 0.3989], ["C", 0.5, 0.5, 0.3989], ["C", 0.6667, 0.8333, 0.3989], ["C", 0.5, 1.0, 0.3989], ["C", 0.6667, 0.3333, 0.3989], ["C", 0.8333, 0.6667, 0.3989], ["C", 0.8333, 0.1667, 0.3989], ["Si", 1.0, 0.5, 0.3596], ["Si", 0.1667, 0.8333, 0.3596], ["Si", 0.0, 0.0, 0.3596], ["Si", 0.1667, 0.3333, 0.3596], ["Si", 0.3333, 0.6667, 0.3596], ["Si", 0.3333, 0.1667, 0.3596], ["Si", 0.5, 0.5, 0.3596], ["Si", 0.6667, 0.8333, 0.3596], ["Si", 0.5, 1.0, 0.3596], ["Si", 0.6667, 0.3333, 0.3596], ["Si", 0.8333, 0.6667, 0.3596], ["Si", 0.8333, 0.1667, 0.3596], ["C", 0.1667, 0.6667, 0.3465], ["C", 0.3333, 0.0, 0.3465], ["C", 0.1667, 0.1667, 0.3465], ["C", 0.3333, 0.5, 0.3465], ["C", 0.5, 0.8333, 0.3465], ["C", 0.5, 0.3333, 0.3465], ["C", 0.6667, 0.6667, 0.3465], ["C", 0.8333, 0.0, 0.3465], ["C", 0.6667, 0.1667, 0.3465], ["C", 0.8333, 0.5, 0.3465], ["C", 0.0, 0.8333, 0.3465], ["C", 0.0, 0.3333, 0.3465], ["H", 0.1667, 0.6667, 0.3243], ["H", 0.3333, 0.0, 0.3243], ["H", 0.1667, 0.1667, 0.3243], ["H", 0.3333, 0.5, 0.3243], ["H", 0.5, 0.8333, 0.3243], ["H", 0.5, 0.3333, 0.3243], ["H", 0.6667, 0.6667, 0.3243], ["H", 0.8333, 0.0, 0.3243], ["H", 0.6667, 0.1667, 0.3243], ["H", 0.8333, 0.5, 0.3243], ["H", 0.0, 0.8333, 0.3243], ["H", 0.0, 0.3333, 0.3243], ["Si", 0.0093, 0.5045, 0.9994], ["Si", 0.1592, 0.8337, 0.0004], ["Si", 0.9928, 0.998, 0.001], ["Si", 0.1657, 0.3329, 0.9971], ["Si", 0.3319, 0.6741, 1.0], ["Si", 0.3395, 0.1679, 0.9997], ["Si", 0.5021, 0.5035, 0.999], ["Si", 0.6707, 0.8339, 0.0012], ["Si", 0.5007, 0.9954, 0.0006], ["Si", 0.6632, 0.3293, 0.0006], ["Si", 0.8378, 0.6683, 0.9996], ["Si", 0.8308, 0.1679, 0.0013], ["C", 0.166, 0.6708, 0.0141], ["C", 0.3324, 0.9978, 0.0123], ["C", 0.1674, 0.1662, 0.0107], ["C", 0.3317, 0.5017, 0.0108], ["C", 0.5023, 0.8312, 0.0136], ["C", 0.5003, 0.3364, 0.0135], ["C", 0.6693, 0.6659, 0.0126], ["C", 0.8319, 0.0025, 0.0146], ["C", 0.6638, 0.1647, 0.0137], ["C", 0.8355, 0.4982, 0.0112], ["C", 0.9971, 0.8348, 0.0143], ["C", 0.002, 0.3342, 0.0122], ["Si", 0.1664, 0.6675, 0.0526], ["Si", 0.333, 0.9995, 0.052], ["Si", 0.167, 0.1671, 0.0514], ["Si", 0.3326, 0.5, 0.0513], ["Si", 0.5003, 0.8327, 0.0525], ["Si", 0.5, 0.3342, 0.0523], ["Si", 0.6671, 0.6662, 0.0521], ["Si", 0.833, 0.0004, 0.053], ["Si", 0.6659, 0.1661, 0.0526], ["Si", 0.834, 0.4998, 0.0516], ["Si", 0.9993, 0.8335, 0.0528], ["Si", 0.0011, 0.3339, 0.0519], ["C", 0.1667, 0.5, 0.0652], ["C", 0.3333, 0.8333, 0.0652], ["C", 0.1667, 1.0, 0.0652], ["C", 0.3333, 0.3333, 0.0652], ["C", 0.5, 0.6667, 0.0652], ["C", 0.5, 0.1667, 0.0652], ["C", 0.6667, 0.5, 0.0652], ["C", 0.8333, 0.8333, 0.0652], ["C", 0.6667, 1.0, 0.0652], ["C", 0.8333, 0.3333, 0.0652], ["C", 0.0, 0.6667, 0.0652], ["C", 0.0, 0.1667, 0.0652], ["Si", 0.1667, 0.5, 0.1045], ["Si", 0.3333, 0.8333, 0.1045], ["Si", 0.1667, 1.0, 0.1045], ["Si", 0.3333, 0.3333, 0.1045], ["Si", 0.5, 0.6667, 0.1045], ["Si", 0.5, 0.1667, 0.1045], ["Si", 0.6667, 0.5, 0.1045], ["Si", 0.8333, 0.8333, 0.1045], ["Si", 0.6667, 1.0, 0.1045], ["Si", 0.8333, 0.3333, 0.1045], ["Si", 0.0, 0.6667, 0.1045], ["Si", 0.0, 0.1667, 0.1045], ["C", 0.1667, 0.6667, 0.1176], ["C", 0.3333, 0.0, 0.1176], ["C", 0.1667, 0.1667, 0.1176], ["C", 0.3333, 0.5, 0.1176], ["C", 0.5, 0.8333, 0.1176], ["C", 0.5, 0.3333, 0.1176], ["C", 0.6667, 0.6667, 0.1176], ["C", 0.8333, 0.0, 0.1176], ["C", 0.6667, 0.1667, 0.1176], ["C", 0.8333, 0.5, 0.1176], ["C", 0.0, 0.8333, 0.1176], ["C", 0.0, 0.3333, 0.1176], ["Si", 0.1667, 0.6667, 0.1567], ["Si", 0.3333, 0.0, 0.1567], ["Si", 0.1667, 0.1667, 0.1567], ["Si", 0.3333, 0.5, 0.1567], ["Si", 0.5, 0.8333, 0.1567], ["Si", 0.5, 0.3333, 0.1567], ["Si", 0.6667, 0.6667, 0.1567], ["Si", 0.8333, 0.0, 0.1567], ["Si", 0.6667, 0.1667, 0.1567], ["Si", 0.8333, 0.5, 0.1567], ["Si", 0.0, 0.8333, 0.1567], ["Si", 0.0, 0.3333, 0.1567], ["C", 1.0, 0.5, 0.1696], ["C", 0.1667, 0.8333, 0.1696], ["C", 0.0, 0.0, 0.1696], ["C", 0.1667, 0.3333, 0.1696], ["C", 0.3333, 0.6667, 0.1696], ["C", 0.3333, 0.1667, 0.1696], ["C", 0.5, 0.5, 0.1696], ["C", 0.6667, 0.8333, 0.1696], ["C", 0.5, 1.0, 0.1696], ["C", 0.6667, 0.3333, 0.1696], ["C", 0.8333, 0.6667, 0.1696], ["C", 0.8333, 0.1667, 0.1696], ["Si", 1.0, 0.5, 0.2089], ["Si", 0.1667, 0.8333, 0.2089], ["Si", 0.0, 0.0, 0.2089], ["Si", 0.1667, 0.3333, 0.2089], ["Si", 0.3333, 0.6667, 0.2089], ["Si", 0.3333, 0.1667, 0.2089], ["Si", 0.5, 0.5, 0.2089], ["Si", 0.6667, 0.8333, 0.2089], ["Si", 0.5, 1.0, 0.2089], ["Si", 0.6667, 0.3333, 0.2089], ["Si", 0.8333, 0.6667, 0.2089], ["Si", 0.8333, 0.1667, 0.2089], ["C", 0.1667, 0.6667, 0.222], ["C", 0.3333, 0.0, 0.222], ["C", 0.1667, 0.1667, 0.222], ["C", 0.3333, 0.5, 0.222], ["C", 0.5, 0.8333, 0.222], ["C", 0.5, 0.3333, 0.222], ["C", 0.6667, 0.6667, 0.222], ["C", 0.8333, 0.0, 0.222], ["C", 0.6667, 0.1667, 0.222], ["C", 0.8333, 0.5, 0.222], ["C", 0.0, 0.8333, 0.222], ["C", 0.0, 0.3333, 0.222], ["H", 0.1667, 0.6667, 0.2442], ["H", 0.3333, 0.0, 0.2442], ["H", 0.1667, 0.1667, 0.2442], ["H", 0.3333, 0.5, 0.2442], ["H", 0.5, 0.8333, 0.2442], ["H", 0.5, 0.3333, 0.2442], ["H", 0.6667, 0.6667, 0.2442], ["H", 0.8333, 0.0, 0.2442], ["H", 0.6667, 0.1667, 0.2442], ["H", 0.8333, 0.5, 0.2442], ["H", 0.0, 0.8333, 0.2442], ["H", 0.0, 0.3333, 0.2442], ["N", 0.3176, 0.7069, 0.9651], ["B", 0.6176, 0.2567, 0.8126], ["B", 0.9084, 0.5079, 0.7045], ["B", 0.1474, 0.3525, 0.628], ["O", 0.5143, 0.5181, 0.9653], ["B", 0.993, 0.6798, 0.7411], ["B", 0.0888, 0.9251, 0.7215], ["O", 0.9148, 0.5396, 0.7321], ["O", 0.6855, 0.6386, 0.7618], ["B", 0.6732, 0.3226, 0.6299], ["B", 0.7244, 0.8314, 0.6263], ["B", 0.3594, 0.083, 0.7353], ["O", 0.1886, 0.0125, 0.7426], ["B", 0.2194, 0.2093, 0.656], ["N", 0.5222, 0.9211, 0.7058], ["B", 0.2945, 0.7261, 0.668], ["B", 0.245, 0.9466, 0.8753], ["O", 0.0766, 0.712, 0.7638], ["O", 0.5148, 0.3527, 0.9321], ["O", 0.4045, 0.0172, 0.7595], ["O", 0.3042, 0.0851, 0.8864], ["O", 0.5277, 0.5166, 0.6017], ["O", 0.9997, 0.8273, 0.9265], ["O", 0.6292, 0.5385, 0.8066], ["O", 0.4117, 0.0805, 0.6443], ["O", 0.7865, 0.1557, 0.7757], ["B", 0.8699, 0.156, 0.9425], ["B", 0.658, 0.6103, 0.6136], ["O", 0.0314, 0.3796, 0.6371], ["O", 0.6681, 0.6929, 0.6362], ["B", 0.5086, 0.2745, 0.9548], ["B", 0.4995, 0.4699, 0.9383], ["O", 0.158, 0.6542, 0.9251], ["O", 0.2203, 0.5164, 0.7697], ["O", 0.916, 0.3876, 0.6972], ["O", 0.6736, 0.8504, 0.6013], ["O", 0.0506, 0.5256, 0.9661], ["B", 0.9948, 0.7798, 0.9525], ["B", 0.886, 0.2991, 0.6246], ["O", 0.8239, 0.0191, 0.9323], ["O", 0.963, 0.6983, 0.8491], ["O", 0.5795, 0.3299, 0.6484], ["O", 0.0946, 0.9971, 0.6982], ["O", 0.4984, 0.9743, 0.967], ["O", 0.2226, 0.3342, 0.6478], ["O", 0.837, 0.6797, 0.8911], ["B", 0.6339, 0.9126, 0.7096], ["O", 0.3574, 0.3295, 0.8838], ["O", 0.8379, 0.9451, 0.6395], ["O", 0.7582, 0.9194, 0.7149], ["N", 0.028, 0.6174, 0.643], ["O", 0.7089, 0.538, 0.8535], ["B", 0.5435, 0.5928, 0.7577], ["O", 0.1653, 0.342, 0.6012], ["O", 0.3633, 0.0222, 0.7106], ["O", 0.5213, 0.1067, 0.8061], ["O", 0.7902, 0.6441, 0.6012], ["B", 0.9798, 0.6809, 0.664], ["B", 0.037, 0.004, 0.8597], ["O", 0.7475, 0.3288, 0.7996], ["N", 0.4139, 0.4516, 0.7535], ["O", 0.9735, 0.2746, 0.9295], ["O", 0.8596, 0.207, 0.6033], ["O", 0.8716, 0.6564, 0.791], ["O", 0.9904, 0.9334, 0.8847], ["O", 0.9563, 0.9839, 0.9674], ["B", 0.0674, 0.8299, 0.8351], ["O", 0.051, 0.3734, 0.736], ["O", 0.0022, 0.5243, 0.5986], ["O", 0.2422, 0.2135, 0.7706], ["O", 0.8191, 0.1676, 0.9679], ["B", 0.0527, 0.6507, 0.6139], ["B", 0.2581, 0.7848, 0.9132], ["B", 0.0624, 0.9549, 0.6711], ["B", 0.841, 0.6445, 0.8638], ["O", 0.009, 0.0122, 0.6027], ["O", 0.2036, 0.9256, 0.8487], ["B", 0.8373, 0.2931, 0.7856], ["B", 0.8613, 0.0546, 0.7254], ["B", 0.1162, 0.3257, 0.9358], ["O", 0.2222, 0.8265, 0.8898], ["O", 0.9761, 0.4006, 0.7816], ["O", 0.8998, 0.5956, 0.6853], ["N", 0.0923, 0.0695, 0.6513], ["B", 0.2664, 0.1848, 0.8775], ["O", 0.6933, 0.8446, 0.9672], ["O", 0.3521, 0.1388, 0.6016], ["O", 0.202, 0.3639, 0.9133], ["O", 0.8989, 0.169, 0.7084], ["O", 0.1984, 0.568, 0.6671], ["O", 0.1206, 0.7849, 0.6017], ["O", 0.4528, 0.5227, 0.9175], ["B", 0.3387, 0.4057, 0.9042], ["O", 0.272, 0.7877, 0.6917], ["O", 0.9096, 0.0632, 0.8015], ["B", 0.3507, 0.5414, 0.7613], ["B", 0.9882, 0.9924, 0.8074], ["O", 0.1104, 0.7933, 0.8093], ["B", 0.4003, 0.0564, 0.6164], ["O", 0.6592, 0.3317, 0.6021], ["B", 0.4447, 0.2145, 0.6543], ["O", 0.5679, 0.3211, 0.829], ["O", 0.3445, 0.2324, 0.6684], ["B", 0.4603, 0.0574, 0.7829], ["N", 0.3816, 0.7999, 0.6464], ["B", 0.6418, 0.4737, 0.8304], ["B", 0.3935, 0.8165, 0.6185], ["O", 0.3428, 0.691, 0.601], ["B", 0.8706, 0.0896, 0.7766], ["O", 0.1664, 0.3315, 0.9628], ["B", 0.9787, 0.0114, 0.6302], ["O", 0.3741, 0.1822, 0.9661], ["B", 0.9407, 0.8112, 0.9005], ["O", 0.8653, 0.6868, 0.9657], ["O", 0.3902, 0.8709, 0.9253], ["O", 0.4222, 0.2338, 0.7386], ["B", 0.7325, 0.6136, 0.7869], ["O", 0.0537, 0.9745, 0.7834], ["O", 0.0047, 0.8184, 0.6608], ["B", 0.0202, 0.722, 0.789], ["N", 0.9952, 0.9339, 0.8326], ["B", 0.387, 0.9111, 0.7027], ["B", 0.9554, 0.3125, 0.7149], ["B", 0.0827, 0.5233, 0.6516], ["B", 0.3631, 0.3, 0.7539], ["B", 0.408, 0.8507, 0.9525], ["O", 0.7888, 0.3137, 0.6397], ["O", 0.1448, 0.1478, 0.862], ["O", 0.4774, 0.6775, 0.7608], ["B", 0.8217, 0.9422, 0.9553], ["N", 0.4425, 0.96, 0.6035], ["O", 0.1274, 0.8308, 0.9666], ["O", 0.9108, 0.0579, 0.7515], ["B", 0.1572, 0.0686, 0.7671], ["B", 0.1742, 0.626, 0.952], ["O", 0.9918, 0.7857, 0.725], ["O", 0.6373, 0.3065, 0.9671], ["B", 0.0803, 0.4285, 0.7623]]}, "structure_after_r2scan": {"lattice_angstrom": [[9.228, 5.328, 0.0], [-9.228, 5.328, 0.0], [0.0, 0.0, 48.204]], "sites_fractional": [["Si", 0.0009, 0.5041, 0.5656], ["Si", 0.1585, 0.8242, 0.5682], ["Si", 0.0007, 0.9996, 0.5698], ["Si", 0.1687, 0.334, 0.5681], ["Si", 0.3354, 0.6697, 0.5681], ["Si", 0.3353, 0.1587, 0.5686], ["Si", 0.501, 0.4988, 0.5677], ["Si", 0.6676, 0.836, 0.5682], ["Si", 0.4892, 0.9891, 0.5686], ["Si", 0.6643, 0.3305, 0.5686], ["Si", 0.8237, 0.6605, 0.5678], ["Si", 0.8353, 0.1717, 0.5695], ["C", 0.1683, 0.6666, 0.5539], ["C", 0.3259, 0.9921, 0.5545], ["C", 0.1683, 0.1652, 0.5568], ["C", 0.334, 0.5002, 0.5561], ["C", 0.502, 0.8328, 0.5548], ["C", 0.4983, 0.3302, 0.5556], ["C", 0.664, 0.6678, 0.5545], ["C", 0.8362, 0.0043, 0.5568], ["C", 0.6631, 0.1623, 0.557], ["C", 0.8295, 0.4972, 0.5548], ["C", 0.9941, 0.83, 0.5564], ["C", 0.0012, 0.3348, 0.5555], ["Si", 0.1677, 0.6674, 0.5156], ["Si", 0.3315, 0.998, 0.516], ["Si", 0.1671, 0.166, 0.5168], ["Si", 0.3337, 0.5003, 0.5164], ["Si", 0.5004, 0.8334, 0.5161], ["Si", 0.4995, 0.3325, 0.5164], ["Si", 0.6661, 0.6672, 0.5159], ["Si", 0.8339, 0.0011, 0.5168], ["Si", 0.6659, 0.1654, 0.5169], ["Si", 0.832, 0.4994, 0.5159], ["Si", 0.9988, 0.8329, 0.5166], ["Si", 0.0002, 0.3333, 0.5162], ["C", 0.1667, 0.5, 0.5033], ["C", 0.3333, 0.8333, 0.5033], ["C", 0.1667, 1.0, 0.5033], ["C", 0.3333, 0.3333, 0.5033], ["C", 0.5, 0.6667, 0.5033], ["C", 0.5, 0.1667, 0.5033], ["C", 0.6667, 0.5, 0.5033], ["C", 0.8333, 0.8333, 0.5033], ["C", 0.6667, 1.0, 0.5033], ["C", 0.8333, 0.3333, 0.5033], ["C", 0.0, 0.6667, 0.5033], ["C", 0.0, 0.1667, 0.5033], ["Si", 0.1667, 0.5, 0.464], ["Si", 0.3333, 0.8333, 0.464], ["Si", 0.1667, 1.0, 0.464], ["Si", 0.3333, 0.3333, 0.464], ["Si", 0.5, 0.6667, 0.464], ["Si", 0.5, 0.1667, 0.464], ["Si", 0.6667, 0.5, 0.464], ["Si", 0.8333, 0.8333, 0.464], ["Si", 0.6667, 1.0, 0.464], ["Si", 0.8333, 0.3333, 0.464], ["Si", 0.0, 0.6667, 0.464], ["Si", 0.0, 0.1667, 0.464], ["C", 0.1667, 0.6667, 0.451], ["C", 0.3333, 0.0, 0.451], ["C", 0.1667, 0.1667, 0.451], ["C", 0.3333, 0.5, 0.451], ["C", 0.5, 0.8333, 0.451], ["C", 0.5, 0.3333, 0.451], ["C", 0.6667, 0.6667, 0.451], ["C", 0.8333, 0.0, 0.451], ["C", 0.6667, 0.1667, 0.451], ["C", 0.8333, 0.5, 0.451], ["C", 0.0, 0.8333, 0.451], ["C", 0.0, 0.3333, 0.451], ["Si", 0.1667, 0.6667, 0.4118], ["Si", 0.3333, 0.0, 0.4118], ["Si", 0.1667, 0.1667, 0.4118], ["Si", 0.3333, 0.5, 0.4118], ["Si", 0.5, 0.8333, 0.4118], ["Si", 0.5, 0.3333, 0.4118], ["Si", 0.6667, 0.6667, 0.4118], ["Si", 0.8333, 0.0, 0.4118], ["Si", 0.6667, 0.1667, 0.4118], ["Si", 0.8333, 0.5, 0.4118], ["Si", 0.0, 0.8333, 0.4118], ["Si", 0.0, 0.3333, 0.4118], ["C", 1.0, 0.5, 0.3989], ["C", 0.1667, 0.8333, 0.3989], ["C", 0.0, 0.0, 0.3989], ["C", 0.1667, 0.3333, 0.3989], ["C", 0.3333, 0.6667, 0.3989], ["C", 0.3333, 0.1667, 0.3989], ["C", 0.5, 0.5, 0.3989], ["C", 0.6667, 0.8333, 0.3989], ["C", 0.5, 1.0, 0.3989], ["C", 0.6667, 0.3333, 0.3989], ["C", 0.8333, 0.6667, 0.3989], ["C", 0.8333, 0.1667, 0.3989], ["Si", 1.0, 0.5, 0.3596], ["Si", 0.1667, 0.8333, 0.3596], ["Si", 0.0, 0.0, 0.3596], ["Si", 0.1667, 0.3333, 0.3596], ["Si", 0.3333, 0.6667, 0.3596], ["Si", 0.3333, 0.1667, 0.3596], ["Si", 0.5, 0.5, 0.3596], ["Si", 0.6667, 0.8333, 0.3596], ["Si", 0.5, 1.0, 0.3596], ["Si", 0.6667, 0.3333, 0.3596], ["Si", 0.8333, 0.6667, 0.3596], ["Si", 0.8333, 0.1667, 0.3596], ["C", 0.1667, 0.6667, 0.3465], ["C", 0.3333, 0.0, 0.3465], ["C", 0.1667, 0.1667, 0.3465], ["C", 0.3333, 0.5, 0.3465], ["C", 0.5, 0.8333, 0.3465], ["C", 0.5, 0.3333, 0.3465], ["C", 0.6667, 0.6667, 0.3465], ["C", 0.8333, 0.0, 0.3465], ["C", 0.6667, 0.1667, 0.3465], ["C", 0.8333, 0.5, 0.3465], ["C", 0.0, 0.8333, 0.3465], ["C", 0.0, 0.3333, 0.3465], ["H", 0.1667, 0.6667, 0.3243], ["H", 0.3333, 0.0, 0.3243], ["H", 0.1667, 0.1667, 0.3243], ["H", 0.3333, 0.5, 0.3243], ["H", 0.5, 0.8333, 0.3243], ["H", 0.5, 0.3333, 0.3243], ["H", 0.6667, 0.6667, 0.3243], ["H", 0.8333, 0.0, 0.3243], ["H", 0.6667, 0.1667, 0.3243], ["H", 0.8333, 0.5, 0.3243], ["H", 0.0, 0.8333, 0.3243], ["H", 0.0, 0.3333, 0.3243], ["Si", 0.0101, 0.5044, 0.9995], ["Si", 0.1605, 0.8343, 0.0007], ["Si", 0.9936, 0.9986, 0.0012], ["Si", 0.1675, 0.3329, 0.9979], ["Si", 0.3324, 0.6734, 0.0004], ["Si", 0.3395, 0.1677, 0.9999], ["Si", 0.5026, 0.5043, 0.9993], ["Si", 0.6713, 0.8344, 0.0012], ["Si", 0.5013, 0.9956, 0.0008], ["Si", 0.6636, 0.3299, 0.0005], ["Si", 0.839, 0.6691, 0.9996], ["Si", 0.832, 0.1692, 0.0011], ["C", 0.1663, 0.6709, 0.0143], ["C", 0.3334, 0.9983, 0.0125], ["C", 0.1681, 0.166, 0.0111], ["C", 0.3327, 0.5018, 0.0113], ["C", 0.5032, 0.8316, 0.0138], ["C", 0.5008, 0.337, 0.0136], ["C", 0.6703, 0.6666, 0.0126], ["C", 0.8325, 0.0035, 0.0146], ["C", 0.6648, 0.1655, 0.0136], ["C", 0.8361, 0.4986, 0.0111], ["C", 0.998, 0.8355, 0.0144], ["C", 0.003, 0.3345, 0.0124], ["Si", 0.1663, 0.6674, 0.0526], ["Si", 0.333, 0.9993, 0.052], ["Si", 0.167, 0.1666, 0.0515], ["Si", 0.3328, 0.5001, 0.0514], ["Si", 0.5006, 0.8327, 0.0525], ["Si", 0.5, 0.3343, 0.0522], ["Si", 0.6674, 0.6664, 0.052], ["Si", 0.8329, 0.0006, 0.0528], ["Si", 0.666, 0.1661, 0.0524], ["Si", 0.834, 0.4997, 0.0515], ["Si", 0.9994, 0.8335, 0.0527], ["Si", 0.001, 0.3338, 0.0518], ["C", 0.1667, 0.5, 0.0652], ["C", 0.3333, 0.8333, 0.0652], ["C", 0.1667, 1.0, 0.0652], ["C", 0.3333, 0.3333, 0.0652], ["C", 0.5, 0.6667, 0.0652], ["C", 0.5, 0.1667, 0.0652], ["C", 0.6667, 0.5, 0.0652], ["C", 0.8333, 0.8333, 0.0652], ["C", 0.6667, 1.0, 0.0652], ["C", 0.8333, 0.3333, 0.0652], ["C", 0.0, 0.6667, 0.0652], ["C", 0.0, 0.1667, 0.0652], ["Si", 0.1667, 0.5, 0.1045], ["Si", 0.3333, 0.8333, 0.1045], ["Si", 0.1667, 1.0, 0.1045], ["Si", 0.3333, 0.3333, 0.1045], ["Si", 0.5, 0.6667, 0.1045], ["Si", 0.5, 0.1667, 0.1045], ["Si", 0.6667, 0.5, 0.1045], ["Si", 0.8333, 0.8333, 0.1045], ["Si", 0.6667, 1.0, 0.1045], ["Si", 0.8333, 0.3333, 0.1045], ["Si", 0.0, 0.6667, 0.1045], ["Si", 0.0, 0.1667, 0.1045], ["C", 0.1667, 0.6667, 0.1176], ["C", 0.3333, 0.0, 0.1176], ["C", 0.1667, 0.1667, 0.1176], ["C", 0.3333, 0.5, 0.1176], ["C", 0.5, 0.8333, 0.1176], ["C", 0.5, 0.3333, 0.1176], ["C", 0.6667, 0.6667, 0.1176], ["C", 0.8333, 0.0, 0.1176], ["C", 0.6667, 0.1667, 0.1176], ["C", 0.8333, 0.5, 0.1176], ["C", 0.0, 0.8333, 0.1176], ["C", 0.0, 0.3333, 0.1176], ["Si", 0.1667, 0.6667, 0.1567], ["Si", 0.3333, 0.0, 0.1567], ["Si", 0.1667, 0.1667, 0.1567], ["Si", 0.3333, 0.5, 0.1567], ["Si", 0.5, 0.8333, 0.1567], ["Si", 0.5, 0.3333, 0.1567], ["Si", 0.6667, 0.6667, 0.1567], ["Si", 0.8333, 0.0, 0.1567], ["Si", 0.6667, 0.1667, 0.1567], ["Si", 0.8333, 0.5, 0.1567], ["Si", 0.0, 0.8333, 0.1567], ["Si", 0.0, 0.3333, 0.1567], ["C", 1.0, 0.5, 0.1696], ["C", 0.1667, 0.8333, 0.1696], ["C", 0.0, 0.0, 0.1696], ["C", 0.1667, 0.3333, 0.1696], ["C", 0.3333, 0.6667, 0.1696], ["C", 0.3333, 0.1667, 0.1696], ["C", 0.5, 0.5, 0.1696], ["C", 0.6667, 0.8333, 0.1696], ["C", 0.5, 1.0, 0.1696], ["C", 0.6667, 0.3333, 0.1696], ["C", 0.8333, 0.6667, 0.1696], ["C", 0.8333, 0.1667, 0.1696], ["Si", 1.0, 0.5, 0.2089], ["Si", 0.1667, 0.8333, 0.2089], ["Si", 0.0, 0.0, 0.2089], ["Si", 0.1667, 0.3333, 0.2089], ["Si", 0.3333, 0.6667, 0.2089], ["Si", 0.3333, 0.1667, 0.2089], ["Si", 0.5, 0.5, 0.2089], ["Si", 0.6667, 0.8333, 0.2089], ["Si", 0.5, 1.0, 0.2089], ["Si", 0.6667, 0.3333, 0.2089], ["Si", 0.8333, 0.6667, 0.2089], ["Si", 0.8333, 0.1667, 0.2089], ["C", 0.1667, 0.6667, 0.222], ["C", 0.3333, 0.0, 0.222], ["C", 0.1667, 0.1667, 0.222], ["C", 0.3333, 0.5, 0.222], ["C", 0.5, 0.8333, 0.222], ["C", 0.5, 0.3333, 0.222], ["C", 0.6667, 0.6667, 0.222], ["C", 0.8333, 0.0, 0.222], ["C", 0.6667, 0.1667, 0.222], ["C", 0.8333, 0.5, 0.222], ["C", 0.0, 0.8333, 0.222], ["C", 0.0, 0.3333, 0.222], ["H", 0.1667, 0.6667, 0.2442], ["H", 0.3333, 0.0, 0.2442], ["H", 0.1667, 0.1667, 0.2442], ["H", 0.3333, 0.5, 0.2442], ["H", 0.5, 0.8333, 0.2442], ["H", 0.5, 0.3333, 0.2442], ["H", 0.6667, 0.6667, 0.2442], ["H", 0.8333, 0.0, 0.2442], ["H", 0.6667, 0.1667, 0.2442], ["H", 0.8333, 0.5, 0.2442], ["H", 0.0, 0.8333, 0.2442], ["H", 0.0, 0.3333, 0.2442], ["N", 0.3201, 0.7061, 0.9656], ["B", 0.6886, 0.218, 0.8154], ["B", 0.9794, 0.4688, 0.7068], ["B", 0.1359, 0.3239, 0.6281], ["O", 0.514, 0.5206, 0.9656], ["B", 0.086, 0.6604, 0.7415], ["B", 0.1485, 0.8979, 0.7213], ["O", 0.0244, 0.5195, 0.7332], ["O", 0.7514, 0.607, 0.7676], ["B", 0.6768, 0.3221, 0.6302], ["B", 0.7219, 0.8215, 0.6271], ["B", 0.4131, 0.049, 0.738], ["O", 0.2423, 0.9885, 0.7429], ["B", 0.2051, 0.1645, 0.6562], ["N", 0.5596, 0.8681, 0.7095], ["B", 0.3339, 0.714, 0.6659], ["B", 0.2809, 0.9634, 0.876], ["O", 0.1611, 0.7035, 0.7653], ["O", 0.5107, 0.3539, 0.9325], ["O", 0.4504, 0.9817, 0.7628], ["O", 0.3319, 0.1015, 0.8865], ["O", 0.5246, 0.5088, 0.6016], ["O", 0.0022, 0.8358, 0.9269], ["O", 0.7153, 0.5032, 0.8118], ["O", 0.4179, 0.0766, 0.6439], ["O", 0.8395, 0.1385, 0.7705], ["B", 0.8758, 0.1594, 0.9426], ["B", 0.6536, 0.6025, 0.6137], ["O", 0.0359, 0.3748, 0.6358], ["O", 0.6592, 0.6815, 0.6365], ["B", 0.5066, 0.2746, 0.9549], ["B", 0.4961, 0.4714, 0.9387], ["O", 0.1625, 0.6591, 0.9256], ["O", 0.2816, 0.4876, 0.7657], ["O", 0.9635, 0.336, 0.7008], ["O", 0.6753, 0.8473, 0.6022], ["O", 0.0543, 0.526, 0.9663], ["B", 0.9984, 0.7842, 0.9526], ["B", 0.8893, 0.2987, 0.6246], ["O", 0.8262, 0.0217, 0.9325], ["O", 0.0349, 0.7006, 0.8481], ["O", 0.5816, 0.3257, 0.6488], ["O", 0.1372, 0.9679, 0.6989], ["O", 0.5005, 0.9731, 0.9672], ["O", 0.1648, 0.2641, 0.6489], ["O", 0.8986, 0.6763, 0.8894], ["B", 0.6675, 0.8508, 0.7069], ["O", 0.3726, 0.3407, 0.8812], ["O", 0.8421, 0.9256, 0.6405], ["O", 0.7951, 0.8596, 0.7082], ["N", 0.0581, 0.6212, 0.6436], ["O", 0.8065, 0.4927, 0.8571], ["B", 0.6103, 0.5611, 0.763], ["O", 0.1793, 0.3384, 0.602], ["O", 0.4148, 0.9853, 0.7133], ["O", 0.5902, 0.0713, 0.8072], ["O", 0.7878, 0.6402, 0.6016], ["B", 0.9973, 0.6485, 0.668], ["B", 0.0687, 0.998, 0.8571], ["O", 0.8224, 0.2928, 0.8039], ["N", 0.4818, 0.4209, 0.7579], ["O", 0.9856, 0.2761, 0.9302], ["O", 0.8591, 0.2026, 0.6038], ["O", 0.9506, 0.624, 0.7919], ["O", 0.0179, 0.933, 0.8824], ["O", 0.9569, 0.9849, 0.9677], ["B", 0.1312, 0.8361, 0.8343], ["O", 0.1007, 0.3044, 0.7376], ["O", 0.0031, 0.5263, 0.5992], ["O", 0.2961, 0.184, 0.772], ["O", 0.823, 0.1726, 0.9676], ["B", 0.0631, 0.6535, 0.6146], ["B", 0.2676, 0.7881, 0.914], ["B", 0.0698, 0.9112, 0.6737], ["B", 0.9188, 0.6308, 0.8641], ["O", 0.0133, 0.0046, 0.6038], ["O", 0.2629, 0.9402, 0.8487], ["B", 0.9027, 0.2658, 0.7853], ["B", 0.8843, 0.9878, 0.723], ["B", 0.1252, 0.3145, 0.9366], ["O", 0.2319, 0.8428, 0.8925], ["O", 0.0437, 0.3687, 0.7818], ["O", 0.9479, 0.5419, 0.6877], ["N", 0.0949, 0.0154, 0.6523], ["B", 0.2896, 0.1938, 0.8753], ["O", 0.6947, 0.8456, 0.9672], ["O", 0.3548, 0.1356, 0.6018], ["O", 0.2089, 0.3285, 0.9145], ["O", 0.9431, 0.1124, 0.7083], ["O", 0.2333, 0.5581, 0.6608], ["O", 0.1251, 0.7871, 0.6022], ["O", 0.4485, 0.5224, 0.9177], ["B", 0.3455, 0.3987, 0.9037], ["O", 0.3149, 0.7518, 0.6925], ["O", 0.9409, 0.0338, 0.7989], ["B", 0.4163, 0.5118, 0.7625], ["B", 0.0255, 0.97, 0.8048], ["O", 0.1829, 0.8054, 0.8088], ["B", 0.405, 0.0529, 0.6162], ["O", 0.6614, 0.3294, 0.6024], ["B", 0.4467, 0.2088, 0.6538], ["O", 0.643, 0.2804, 0.8332], ["O", 0.3417, 0.2239, 0.6667], ["B", 0.5165, 0.0212, 0.7852], ["N", 0.4242, 0.8112, 0.6466], ["B", 0.7283, 0.4333, 0.8347], ["B", 0.4106, 0.8177, 0.6188], ["O", 0.3429, 0.6894, 0.6015], ["B", 0.8951, 0.0468, 0.7734], ["O", 0.1735, 0.3305, 0.9638], ["B", 0.9811, 0.9799, 0.6315], ["O", 0.3732, 0.1811, 0.9664], ["B", 0.9742, 0.814, 0.8991], ["O", 0.869, 0.6896, 0.9658], ["O", 0.4035, 0.8646, 0.9251], ["O", 0.4819, 0.2007, 0.7417], ["B", 0.8095, 0.5805, 0.791], ["O", 0.0886, 0.9499, 0.7806], ["O", 0.9806, 0.7667, 0.6697], ["B", 0.0979, 0.7123, 0.7897], ["N", 0.0428, 0.9234, 0.8305], ["B", 0.4318, 0.8703, 0.7049], ["B", 0.0031, 0.2543, 0.7166], ["B", 0.1103, 0.5217, 0.6485], ["B", 0.4234, 0.2684, 0.7567], ["B", 0.415, 0.8475, 0.9528], ["O", 0.7959, 0.3189, 0.6399], ["O", 0.17, 0.1447, 0.8587], ["O", 0.544, 0.6466, 0.7646], ["B", 0.8231, 0.9432, 0.9553], ["N", 0.4474, 0.9578, 0.6033], ["O", 0.1299, 0.8324, 0.9668], ["O", 0.8983, 0.9728, 0.7505], ["B", 0.2048, 0.0417, 0.7668], ["B", 0.1776, 0.6269, 0.9523], ["O", 0.0715, 0.7548, 0.7241], ["O", 0.6357, 0.3079, 0.967], ["B", 0.1403, 0.3875, 0.7612]]}, "definitions": "The barrier for holes is the channel's valence edge less the insulator's, and that for electrons is the insulator's conduction edge less the channel's. By our own rule, the glass's valence edge passes over one filled level for every 20 anions, which in oxides usually puts it 0.2 to 0.7 eV under the highest, and with nitrogen can put it further. Its conduction edge passes over up to as many empty levels that are spread over fewer than ten atoms.", "run_times": ["r²SCAN and HSE06 on the channel's crystal (8 atoms): 8 s on 16 vCPUs (Intel Xeon).", "melt, quench and vibrations of the glass with PET-MAD, 6 runs (136 atoms): 3,116 to 3,662 s each on 4 vCPUs (AMD EPYC).", "r²SCAN relaxation of the glass in the DFT code, 6 runs (136 atoms): 267 to 614 s each on 16 vCPUs (AMD EPYC).", "levels of the glass in the DFT code, once with HSE06 and twice with dielectric-dependent PBE0, 6 runs (136 atoms): 263 to 459 s each on 16 vCPUs (AMD EPYC, Intel Xeon).", "melt and quench of the insulator on the channel with PET-MAD, 10 runs (306 atoms): 1,267 to 2,378 s each on 16 vCPUs (AMD EPYC).", "r²SCAN relaxation of the stack in the DFT code, 10 runs (402 atoms): 190 to 589 s each on 16 vCPUs (AMD EPYC, Intel Xeon)."]}